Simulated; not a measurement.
{"formula": "Ba2GdNpO6", "space_group": "Fm-3m", "property": "magnetic ground state among collinear orders", "method": {"name": "r²SCAN+U (U = 1 eV on Np)", "program": "dft", "known_error": "Our tests don't give its error for the magnetic order of a compound of Np or Pu, and it can choose the wrong order, or give one to a crystal that really has none."}, "notes": ["The moments are spins alone, and a site's is that within a sphere whose radius is about 0.4 of its atom's shortest bond.", "The values with spin–orbit coupling rest on a further run, with no atom moved and the spins started along c. All the others leave it out. A small change in an actinide's spin doesn't show that the coupling matters little.", "The moments on neptunium are the spins alone, without the orbital moment, which opposes the spin and is usually as large or larger. The real moments on neptunium, and their order, may be quite different, or they may vanish.", "With spin–orbit coupling a gap in r²SCAN+U is usually too narrow, so it needn't be nearer the real one than the gap without."], "caution": "Some of these results are doubtful; see the notes after them.", "values": {"magnetic_order": "ferromagnetic", "kind_of_order_is_decided_in_this_method": false, "net_moment_μB_per_formula_unit": 9.0, "magnetisation_T": 0.62, "site_moments_μB": {"Gd": 6.82, "Np": 1.83, "O": -0.04}, "with_spin_orbit": {"sizes_of_spin_moments_μB": {"Gd": 6.79, "Np": 1.7}, "net_spin_moment_μB_per_formula_unit": 8.86}, "without_it_on_the_same_k_points": {"sizes_of_spin_moments_μB": {"Gd": 6.82, "Np": 1.83}, "net_spin_moment_μB_per_formula_unit": 9.0}, "list_of_orders": [{"order": "parallel spins", "energy_meV_per_magnetic_atom": 0}, {"order": "spins opposed in none of the Np–Np pairs at 6.20 Å, all at 6.22 Å and half of the Gd–Np pairs at 4.39 Å", "energy_meV_per_magnetic_atom": 0.2}, {"order": "spins opposed in 2/3 of the Np–Np pairs at 6.20 Å, 1/3 at 6.22 Å and half of the Gd–Np pairs at 4.39 Å", "energy_meV_per_magnetic_atom": 0.4}, {"order": "Gd opposed to Np (spins opposed in none of the Np–Np pairs at 6.20 Å, none at 6.22 Å and all of the Gd–Np pairs at 4.39 Å)", "energy_meV_per_magnetic_atom": 2.3}]}, "structure": {"cell": {"a": 8.784}, "sites": [["Ba", "8c", 0.25, 0.25, 0.25], ["Gd", "4a", 0, 0, 0], ["Np", "4b", 0.5, 0.5, 0.5], ["O", "24e", 0.2571, 0, 0]], "relaxed_in": "r²SCAN+U (U = 1 eV on Np)", "starting_structure": "a guess, made by putting other elements into another crystal's structure, and relaxing or resizing it with learned potentials"}, "ground_state": {"method": "r²SCAN+U", "program": "dft", "energy_above_hull_meV_per_atom": 3}, "notes_on_the_results": {"notes": ["By their coarse meshes of k-points, the list's energies can be several meV off.", "The magnetic order is undecided, since the lowest states are too close to rank with confidence. One of them has opposed spins and no net moment, and the values are for another.", "This is the lowest state found from seven collinear starts. The list's distances and energies, per Gd or Np atom, are from rougher runs with fewer k-points, on the structure relaxed from parallel spins. With the full k-points, and relaxed only where that promised a gain, the best other state lies 0.2 meV per Gd or Np atom higher. The gap depends on the order: in r²SCAN+U and on the same k-points, another state, with opposed spins and no net moment, has a gap that is 0.21 eV wider. The list leaves out further states, from +0.5 up.", "An order of the f orbitals strains the crystal by up to 0.3% and shifts atoms by up to 0.04 Å, which is averaged out in the structure that is given.", "The electrons with a U may settle in several states, and this is the lowest that a search found in this cell. The orbitals with a U have less symmetry than the starting structure, and the atoms were free to follow. A run that starts from free atoms' orbitals, with high parallel spins, ends instead in a metal. That lies 65 meV per atom above the lowest state that a search of the orbitals finds, with both on a starting guess that a learned potential had relaxed and DFT hadn't."]}}